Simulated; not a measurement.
{"formula": "Ag2SnTeS2", "space_group": "Imm2", "property": "point defect", "of": {"defect": "Te on S's site"}, "method": {"name": "DD-RSH-CAM supercell at one k-point, with the atoms held where r²SCAN+rVV10 left them after a search in PBEsol, and corrected for its size", "program": "VASP 6.6.1, with our DFT code for the band gap and the permittivities, and pydefect 0.10.1 for the correction", "known_error": "This sort of defect wasn't checked systematically, but donors' levels deeper than 0.1 eV were 0.4 eV from measured ones on average, and anion vacancies' 0.2 eV."}, "notes": ["Those differ slightly, which adds to the error of any difference between the runs, and can by itself fail a check.", "An electron that might trap itself beside it wasn't sought. Only the nearest neighbours are listed, so longer bonds may be left out.", "The remaining notes are on the crystal's structure and ground state.", "r²SCAN+rVV10 puts Cu's and Ag's filled d levels too high, so such a compound's gap is typically 0.6 to 1.1 eV too narrow, and can close."], "caution": "Some of these results are doubtful; see the notes after them.", "structure": {"cell": {"a": 4.295, "b": 12.346, "c": 6.053}, "sites": [["Ag", "4d", 0, 0.3155, 0], ["Sn", "2a", 0, 0, 0.0825], ["Te", "2b", 0, 0.5, 0.284], ["S", "4d", 0, 0.1661, 0.286]], "relaxed_in": "r²SCAN+rVV10", "starting_structure": "a calculated one, made by putting other elements into a structure from the Materials Project or the Crystallography Open Database and relaxing it with the learned potential PET-OMat"}, "values": {"host_band_gap_eV": 1.23, "stable_charges": [0], "transition_levels": []}, "ground_state": {"method": "r²SCAN+rVV10", "program": "our DFT code", "energy_above_hull_meV_per_atom": 67, "magnetic_order": "none"}, "notes_on_the_results": {"notes": ["Charges from +2 to −2 were calculated, in a supercell of 48 atoms whose images lie 10.5 Å apart. There, at one mean-value k-point, away from Γ, VASP relaxed 15 defect structures with PBEsol, and then, with r²SCAN+rVV10, the best at each charge that the defect held. A relaxation stops, often at its first step in the second functional, once it is predicted to gain under 4 meV more in the first or 8 meV in the second, and that gain is counted. One that runs out of steps may have up to 50 meV left. The size correction (after Kumagai and Oba) uses a static permittivity of 10.4 to 12.3 by axis, from our DFT code's perturbation theory with r²SCAN. That functional gives this crystal a direct gap of only 0.37 eV, so the permittivity is a rough one, from a coarse k-mesh that avoids the points of high symmetry.", "VASP then ran DD-RSH-CAM on two of the defect's structures and on the perfect cell, with the atoms held. Those are the states that were stable in r²SCAN or might become so, and the hybrid hasn't tested any other charge. The valence-band top is the perfect cell's highest level, moved by r²SCAN's step from its k-point to the true top, and the gap of 1.2 eV is DD-RSH-CAM's by our DFT code. These values leave out spin–orbit coupling, which hardly changes the ground state's gap. DD-RSH-CAM's share of exact exchange falls from 100% at short range to 11% at long range, which is the inverse of the crystal's electronic permittivity, and is half way between at 0.4 Å.", "The defect is neutral at every Fermi level, with no level found in the gap. No positive state was found to be stable in the gap (though the crossing (+1/0) lies only 0.01 eV inside the valence band). No negative state was found to be stable in the gap.", "Counting from the valence-band top, the study from r²SCAN+rVV10's energies, in HSE06's gap of 0.9 eV, has no level in the gap.", "At a charge of 0, it has 1 Sn at 2.72 Å and 3 Ag at 2.75 Å, where S had 1 Sn at 2.39 Å and 3 Ag at 2.52 Å."]}, "run_times": {"this_property": ["Our DFT code, r²SCAN DFPT permittivity and Born charges with their ground state (6 atoms, 243 k-points, further k-points of its own for the field's response): 52 s on 16 vCPUs (AMD EPYC).", "Our DFT code, RPA@r²SCAN dielectric matrix at one q-point with its ground state (6 atoms, 9 k-points, 669 empty bands, 150 eV screening cutoff): 21 s on 16 vCPUs (AMD EPYC).", "Our DFT code, DD-RSH-CAM single point (6 atoms, 135 k-points): 72 s on 16 vCPUs (AMD EPYC).", "Our DFT code, DD-RSH-CAM's screened stand-in single point with band energies (6 atoms, 135 k-points, bands at 4 k-points): 1.7 min on 16 vCPUs (AMD EPYC).", "Our DFT code, r²SCAN single point, 2 runs (6 atoms): 9 s (72 k-points) and 19 s (243 k-points) on 4 vCPUs.", "Our DFT code, r²SCAN single point with band energies, 5 runs (6 atoms, 135 k-points): from 8 s (bands at 8 k-points) to 14 s (bands at 5 k-points) on 4 vCPUs, summing to 51 s.", "Our DFT code, HSE06 single point with band energies (6 atoms, 135 k-points, bands at 4 k-points): 50 s on 16 vCPUs (AMD EPYC).", "Our DFT code, HSE06 single point (6 atoms, 135 k-points): 38 s on 16 vCPUs (AMD EPYC).", "Our DFT code, r²SCAN DFPT permittivity and Born charges with their ground state (6 atoms, 48 k-points): 2.9 min on 4 vCPUs (Intel Xeon 6975P-C).", "Our DFT code, r²SCAN DFPT Γ-point phonons with their ground state (6 atoms, 48 k-points): 12 min on 4 vCPUs (Intel Xeon Platinum 8488C).", "pydefect, finite-size charge corrections, 16 runs: 2 to 4 s each on 4 vCPUs, summing to 35 s.", "Its runs, timed or not, include those on the perfect crystal, and the semilocal search for the defect's structures."]}}